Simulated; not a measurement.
{"formula": "NiCu6Au5", "space_group": "Cmmm", "property": "plasma frequency and Fermi velocity", "method": {"name": "r²SCAN", "program": "The DFT code and BoltzTraP2 26.3.1", "known_error": "In our tests on 28 metals, its plasma frequencies missed the measured ones by 13% in the median and were mostly too high, most of all in the magnets Fe and FeSn, at 1.7 and 2.6 times the measured."}, "notes": ["BoltzTraP2 interpolated the bands from 3678 irreducible k-points. The sums over the Fermi surface are at 300 K, without spin–orbit coupling. The plasma frequency is Drude's, unscreened. All electrons are taken to have one mean free path λ, which isn't calculated. Correlations that make electrons heavier are left out."], "values": {"plasma_frequency_eV": 6.59, "rms_fermi_velocity_1e5_m_per_s": 9.38, "resistivity_times_mean_free_path_1e-16_ohm_m2": 11.1, "lowest_plasma_frequency_eV": 6.28, "highest_plasma_frequency_eV": 7.07, "resistivity_times_mean_free_path_along_best_axis_1e-16_ohm_m2": 10.0, "resistivity_times_mean_free_path_along_worst_axis_1e-16_ohm_m2": 11.9}, "structure": {"cell": {"a": 3.914, "b": 11.767, "c": 7.264}, "sites": [["Ni", "2a", 0, 0, 0], ["Cu", "4l", 0, 0.5, 0.2425], ["Cu", "8n", 0, 0.1616, 0.2418], ["Au", "2d", 0, 0, 0.5], ["Au", "4i", 0, 0.3393, 0], ["Au", "4j", 0, 0.3324, 0.5]], "relaxed_in": "r²SCAN", "starting_structure": "a calculated one from the Alexandria database"}, "ground_state": {"method": "r²SCAN", "program": "dft", "energy_above_hull_meV_per_atom": 22, "magnetic_order": "none"}, "notes_on_the_results": {"notes": ["The plasma frequency is 7.07 eV along c, 6.38 along b and 6.28 along a, with a root mean square of 6.59. On their own k-mesh, these sums have 0.26 states per eV and atom at the Fermi level.", "The resistivity times λ is 10.0 × 10⁻¹⁶ Ω m² along c, 11.5 along b and 11.9 along a, with a harmonic mean of 11.1."]}, "run_times": {"this_property": ["r²SCAN single point with band energies, 14 runs (12 atoms, 300 k-points): from 14 s (bands at 88 k-points) to 74 s (bands at 320 k-points) on 16 vCPUs (Intel Xeon), summing to 7.5 min.", "BoltzTraP2, band interpolation and Boltzmann transport, 4 runs (12 atoms): from 11 s (8 bands, 204 irreducible k-points) to 19 s (8 bands, 1,367 irreducible k-points) on 4 vCPUs (AMD EPYC), summing to 55 s.", "BoltzTraP2, band interpolation and Boltzmann transport (12 atoms, 8 bands, 3,678 irreducible k-points): 52 s on 32 vCPUs (Intel Xeon).", "Together these used 2.5 vCPU-hours."]}}